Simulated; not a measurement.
{"step": "Ta(CH3O)(NH3)* → Ta(NH3)* + CH3O*", "face": "ε-TaN(10-11)", "about": "Part of a network of reactions for the thermal atomic layer deposition of TaN on itself. The slab was cut from the crystal at rev-vdW-DF2's lattice (a = 5.210, c = 2.913 Å), and is 9.2 Å thick, with its lowest 58% of atoms held and N outermost. In rev-vdW-DF2 it had the lowest surface energy of 12 endings with the film's own formula, of 4 low-index faces that aren't polar, each in its smallest cell. In rev-vdW-DF2's tests of this slab with Cl, CO and an adatom, a finer k-mesh than the energies' moved an energy of adsorption by up to 0.02 eV (0.7%), a wider cell (where the site was the same) by 0.006 eV (0.3%), and more held layers by 0.03 eV (1.1%), where the percentages are of those energies' mean size. Vibrations are taken on a rigid slab, so by the reduced mass the stretch of a bond to one of its N, other than H's, can be a quarter or more too low. The film is taken to be this form of the crystal, though it may grow in another, or be amorphous.", "method": "Plane-wave PAW DFT in our DFT code. rev-vdW-DF2 made the structures and vibrations, from starts that learned potentials proposed, and r²SCAN+rVV10, optB88-vdW and RPBE are single points on those structures. optB88-vdW is close kin to rev-vdW-DF2, so their agreement shows little, and RPBE has no dispersion, so it binds large fragments too weakly. A star marks what is adsorbed. Each fragment is alone in its cell on a clean face, where a film that grows is crowded and rough. Energies are electronic, with no zero-point energy unless they say so. The slab is Ta48N48, with its lowest 56 atoms held, in a cell of 1.12 nm² by 25 Å, with a dipole correction. Its k-mesh is 2×2 shifted for structures and 3×3 shifted for energies, which are extrapolated from a Gaussian smearing of 0.2 eV. Each energy had a search for lower electronic states. rev-vdW-DF2's also tested for a magnet, and the other methods have spin only where it found one. Wavenumbers are with the slab held still, so by the reduced mass the stretch of a bond to one of its atoms is too low, by up to about half where that atom is much the lighter. Reactants and products are each at their lowest found, and apart, from runs that aren't among those timed here. Atoms count as bonded within 1.22 times the sum of their covalent radii plus 0.1 Å, and hollows of different stacking aren't told apart.", "search": "The learned potential PET-MAD began 18 scans and 40 guesses with the bonds half made, and refined the lowest, which it also tried at 24 other places. Another learned potential climbed from 32 copies of the lowest tops. DFT tried 4 of the lowest paths, and a lower one may exist. Moves between sites and conformers are taken to be faster than the step. One calculator jumped between all these structures, which is the likely cause of any warning on its trajectory's energy.", "known_errors": ["Against 15 barriers of small molecules on Ru, Rh, Ir and NiAl, derived from measurements (three are those of functionals that match molecular beams, one of them RPBE), the mean absolute error was 0.41 eV (46% of the mean size) in rev-vdW-DF2, 0.50 (55%) in r²SCAN+rVV10, 0.35 (39%) in optB88-vdW and 0.16 (18%) in RPBE. On average rev-vdW-DF2 put the 7 from the gas 0.56 eV (77%) too low, the 5 splittings on the surface 0.29 eV (31%) too low and the 3 recombinations 0.28 eV (22%) too high. In rev-vdW-DF2, 29 differences between them of over 0.2 eV (0.87 on average) were 58% off, and 86% had the right sign. So rev-vdW-DF2 missed our pass mark (0.2 eV and 25%, with differences under 50% off and 85% right in sign). RPBE met it. Trends between faces are barely tested. No measured case had a halogen, a precursor or a large ligand, or was on Mo or a silicide.", "In all 26 whole reactions that were checked against tabulated enthalpies (of metal halides, carbonyls and RuO₄), all four methods put the way from the gaseous precursor to the film too far uphill, by a mean 1.6 to 1.9 eV a molecule (47% to 57% of the mean size). Their spread doesn't show this error, and how it's shared among the steps is unknown.", "A random 162 steps were searched again on PET-MAD alone, about three times as hard and from another seed. In rev-vdW-DF2 its top was over 0.1 eV lower (about 14% of a typical barrier) in 24, and that much higher in 11. Only 10 of the lower ones were converged saddles that lead to the products, and those were at most 0.5 eV lower.", "As a test of the program alone, VASP made r²SCAN+rVV10 single points on the same structures for 1099 steps of smaller fragments without spin. Its barriers differed from our DFT code's by a mean 0.004 eV (0.6% of their mean size), and by at most 0.03."], "outcome": "The top is a saddle that was converged on DFT's forces, with a negative curvature along its mode. DFT relaxations from its two sides gave the structures before and after it. Those could stop at 0.05 eV/Å, so either may be a shelf and no true minimum.", "top_above_the_reactants_eV": {"rev-vdW-DF2": 1.09, "r²SCAN+rVV10": 1.07, "optB88-vdW": 1.1, "RPBE": 1.44, "range": "0.37 eV, 31% of their mean size (0.03 eV without RPBE)"}, "reaction_energy_eV": {"rev-vdW-DF2": 0.05, "r²SCAN+rVV10": 0.08, "optB88-vdW": 0.07, "RPBE": 0.37, "range": "0.32 eV, 225% of their mean size (0.03 eV without RPBE)", "signs": "agree"}, "rates": {"about": "By transition-state theory, at kT/h over the highest in free energy of the top and the two sides, with no tunnelling, diffusion or count of equivalent paths. Where two fragments meet, a constant is per site, and is to be multiplied by both coverages. The adsorbate's atoms vibrate harmonically on a rigid slab, with imaginary modes and those under 50 cm⁻¹ raised to that, which understates the entropy of what is loosely bound.", "°C": [200, 300, 400], "forward": {"rev-vdW-DF2_zero_point_change_to_the_top_eV": -0.04, "rev-vdW-DF2_prefactor_over_the_top_at_300_°C_per_s": "2.9e+11", "log10_rate_constant_per_s": {"rev-vdW-DF2": [0.3, 2.2, 3.6], "r²SCAN+rVV10": [0.5, 2.4, 3.8], "optB88-vdW": [0.2, 2.2, 3.5], "RPBE": [-3.4, -0.8, 1.0], "range": [3.9, 3.2, 2.8], "range_without_RPBE": [0.3, 0.2, 0.3]}}, "backward": {"rev-vdW-DF2_zero_point_change_to_the_top_eV": -0.04, "rev-vdW-DF2_prefactor_over_the_top_at_300_°C_per_s": "6.4e+11", "log10_rate_constant_per_s": {"rev-vdW-DF2": [1.1, 2.9, 4.2], "r²SCAN+rVV10": [1.7, 3.4, 4.7], "optB88-vdW": [1.2, 3.1, 4.3], "RPBE": [0.8, 2.7, 4.1], "range": [0.9, 0.7, 0.6], "range_without_RPBE": [0.6, 0.5, 0.5]}}}, "in_rev-vdW-DF2": {"apart": {"Ta(CH3O)(NH3)*": "Ta to 2 N and 4 Ta", "Ta(NH3)*": "Ta to 2 N and 4 Ta", "CH3O*": "O to 2 Ta"}, "along_the_path": {"before": {"eV_against_the_top_on_the_structures_mesh": -1.05, "parting_Ta1–O6_Å": 1.9, "bonded": "Ta to 2 N and 4 Ta"}, "top": {"eV_against_the_top_on_the_structures_mesh": 0.0, "parting_Ta1–O6_Å": 3.35, "bonded": "Ta to 2 N and 4 Ta; H to 1 Ta; O to 1 Ta"}, "after": {"eV_against_the_top_on_the_structures_mesh": -1.0, "parting_Ta1–O6_Å": 5.11, "bonded": "Ta to 2 N and 4 Ta; O to 1 Ta"}}, "at_the_top": {"bonds_to_the_slab_Å": {"Ta1–N(s)": [1.99, 2.0], "Ta1–Ta(s)": [2.81, 2.83, 3.01, 3.36], "H5–Ta(s)": [2.24], "O6–Ta(s)": [2.09]}, "own_bonds_Å": {"C2–O6": 1.4, "Ta1–N7": 2.25}, "bader_charge_e": 0.44, "bader_charges_e": {"Ta1": 1.1, "C2": 0.5, "O6": -1.17, "N7": -1.17}, "work_function_eV": {"clean": 4.28, "with_it": 2.77}, "d_band_centre_of_the_bonded_atoms_when_clean_eV": 0.92, "largest_move_of_a_slab_atom_Å": 0.2, "wavenumbers_cm-1": "77i 58 77 115 145 163 175 181 218 255 329 351 383 574 681 1014 1069 1140 1216 1343 1418 1496 1557 1566 2557 2876 2953 2979 3352 3429", "structure_Å": "Ta1 0.00 0.00 0.94; C2 1.31 4.33 1.81; H3 1.41 4.11 2.89; H4 0.49 5.05 1.67; H5 2.32 4.81 1.58; O6 1.13 3.16 1.06; N7 0.52 1.05 2.86; H8 1.24 0.63 3.44; H9 -0.25 1.38 3.46; H10 0.93 1.89 2.38; Ta(s) -1.76 0.30 -1.26; Ta(s) 0.22 -2.40 -0.87; Ta(s) 0.14 2.90 -0.76; N(s) 0.34 0.84 -0.84; Ta(s) 2.41 0.11 -0.50; N(s) -1.28 -1.31 0.18; Ta(s) 2.44 5.44 -0.57"}}, "run_times": ["a search for a fragment's poses with the learned potential PET-MAD (106 atoms): 935 s on 16 vCPUs (Intel Xeon).", "a search for a step's saddles with the learned potential PET-MAD (106 atoms): 1,430 s on 16 vCPUs (Intel Xeon).", "rev-vdW-DF2 search for a saddle and its ends in our DFT code, with the learned potential PET-MAD choosing the steps, 5 runs (106 atoms): 471 to 3,750 s each on 16 vCPUs (AMD EPYC, Intel Xeon).", "rev-vdW-DF2 relaxation of a slab in our DFT code (96 atoms): 72 s on 16 vCPUs (AMD EPYC).", "rev-vdW-DF2 single point on a slab in our DFT code, with a search for lower electronic states, 3 runs (96 to 106 atoms): 51 to 1,028 s each on 16 vCPUs (AMD EPYC, Intel Xeon).", "r²SCAN+rVV10 single point on a slab in our DFT code, with a search for lower electronic states, 2 runs (96 to 106 atoms): 514 to 609 s each on 16 vCPUs (Intel Xeon).", "optB88-vdW single point on a slab in our DFT code, with a search for lower electronic states, 2 runs (96 to 106 atoms): 78 to 298 s each on 16 vCPUs (AMD EPYC, Intel Xeon).", "RPBE single point on a slab in our DFT code, with a search for lower electronic states, 2 runs (96 to 106 atoms): 86 to 153 s each on 16 vCPUs (AMD EPYC, Intel Xeon).", "searches for saddles and their ends with a learned potential, and not DFT (106 atoms): 36 s on one shared H100.", "rev-vdW-DF2 force constants of an adsorbate by finite differences in our DFT code, 2 runs (106 atoms): 725 to 1,721 s each on 16 vCPUs (AMD EPYC, Intel Xeon)."]}